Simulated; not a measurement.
{"material": "amorphous SiO₂/largely crystalline HfO₂ with an oxide layer of 50% Mo and 50% Pr", "family": "dipole layers between amorphous silica and largely crystalline hafnia", "design": {"dopant": "Pr", "codopant": "Mo", "share": 50}, "added_cations_1e14_per_cm2": {"Mo": 3.63, "Pr": 3.63}, "method": "Learned potentials made this structure. NEP89 quenched the two films, and PET-MAD relaxed them, and then, with every mass set to 25 u, melted the middle of the stack at 5000 K, held it at 3200 K for 4.5 ps, cooled it to 1400 K in 9 ps and then to 100 K, and relaxed it. r²SCAN in our DFT code at 500 eV (PAW, Γ point, dipole correction) then relaxed it for up to 12 steps, towards 0.12 eV/Å. Atoms tagged 0 stayed where the potentials put them, and those tagged 2 moved as one body. The undoped stacks' and crystalline oxides' values were calculated beforehand in our DFT code, with the same PAW files. A threshold shift is the vacuum step of a blank, which is the same stack with a layer of HfO₂, less this stack's. The learned potential is poor for open 4f shells, so it melted La in place of Pr, and only the DFT relaxation tells the two apart. There Pr is trivalent, with its 4f electrons held in the core, so their levels are left out of the gap.", "check_against_measurements": "This method missed its check: for six elements, differences between mean shifts were 0.32 V off, where 0.25 was allowed and predicting no change gives 0.44. That supports a large change's direction, and not its size. The other quantities are unchecked. No measured shift was compared for Mo. No measured shift was compared for Pr.", "limits": "There is no silicon channel, gate metal or fixed charge, and the layer was put at the interface by hand. The potentials have no explicit long-range electrostatics. PET-MAD's energies favour large dipoles more than r²SCAN's do, so it probably exaggerates differences between layers. The slab's free faces can set its gap. The melt's height is fixed by an assumed volume for each oxide, which the added thickness mostly repeats.", "note": "This is one small glass. Its step scatters from glass to glass by 0.6 to 1.2 V, depending on the layer, so only the mean of many is a prediction. A state's shares are as our DFT code divides it among the atoms, and another division would give other shares.", "caution": "Some of these results are doubtful; see the notes after them.", "zero_of_the_shifts": "The blank only adds HfO₂ to HfO₂, which should shift nothing, yet its vacuum step lies 0.26 ± 0.05 V from that of the stack with no layer, for an unknown cause. So the zero of these shifts is unsure by about that much, and those from the blank were mostly more negative than the measured ones.", "threshold_shift_of_all_cells_V": {"mean": -0.447, "standard_error": 0.077, "cells": 127, "mean_from_the_stack_with_no_layer": -0.185}, "r2SCAN": {"vacuum_step_hafnia_less_silica_eV": -2.321, "slab_gap_eV": 2.955, "highest_filled_state_shares": {"O": 0.94, "Si": 0.03, "Hf": 0.01, "Mo": 0.0, "Pr": 0.02}, "lowest_empty_state_shares": {"O": 0.37, "Si": 0.01, "Hf": 0.03, "Mo": 0.57, "Pr": 0.01}, "threshold_shift_V": 0.982, "largest_force_left_eV_per_angstrom": 0.06, "dopants": {"Mo": {"effective_coordination_number": 3.93, "oxygen_bond_angstrom": 1.787, "share_of_its_oxygens_on_Si": 0.29, "share_of_its_oxygens_on_Hf": 0.18}, "Pr": {"effective_coordination_number": 6.31, "oxygen_bond_angstrom": 2.482, "share_of_its_oxygens_on_Si": 0.08, "share_of_its_oxygens_on_Hf": 0.64}}, "Si_O_Si_bridges": 42, "oxygens_on_one_Si": 12, "O_O_bonds": 0}, "structure_from_the_learned_potentials": {"cell_angstrom": [10.5, 10.5, 30.0], "elements": "O Si O O O O Si O O O Si O O O Si O O Si O Si O Si O O O Si O Si Si O Si Si O O O O Si O O O O O Si O O O O O Si Si Si Si O O O O O O O O Si O O Si Si Si O O Si O Si O Hf O O O Hf Hf Hf O O O Hf Hf O O O Hf Hf O O Hf O O O O Hf O O Hf Hf Hf O O O O O O Hf O Hf O O O O O Hf O Hf Hf O Hf O Hf O O O O O O Hf O Hf O O O O O Hf Hf O O O O Mo O O O Mo O O Mo O O Pr Pr O O O O O Pr O O O O O Pr O Mo", "tags": "10101111011001011011101010001011110111000010000100101010010000010110110022222221112212211212111112211222112221112121212121212121221122121211121111111111111111111111111111", "positions_angstrom": [[8.069, 6.158, 17.545], [9.276, 6.598, 8.785], [1.387, 0.031, 10.675], [2.996, 5.014, 5.068], [5.542, 2.476, 10.102], [8.061, 8.464, 11.498], [7.818, 4.581, 17.69], [7.516, 0.76, 13.747], [1.563, 6.036, 6.799], [8.779, 6.233, 10.249], [0.768, 1.101, 11.778], [9.256, 2.443, 7.353], [2.486, 1.594, 8.793], [7.716, 2.072, 11.347], [8.118, 1.306, 7.242], [8.432, 3.193, 13.697], [0.771, 3.365, 14.743], [5.619, 5.34, 8.339], [3.636, 1.122, 11.034], [2.799, 0.378, 9.855], [8.058, 5.721, 14.859], [3.418, 9.474, 7.322], [3.111, 3.643, 10.176], [8.483, 7.932, 8.267], [10.212, 9.133, 17.015], [4.455, 5.193, 5.771], [5.246, 6.572, 5.409], [1.819, 4.564, 6.136], [6.706, 9.89, 14.194], [4.248, 5.209, 7.429], [6.544, 9.061, 11.383], [1.458, 3.656, 10.067], [2.684, 4.906, 13.585], [0.874, 2.545, 11.073], [0.328, 7.123, 8.732], [6.968, 6.13, 12.051], [8.353, 1.789, 12.816], [10.164, 0.984, 15.27], [0.644, 3.569, 8.64], [4.739, 2.2, 7.485], [10.146, 8.079, 6.358], [4.772, 8.794, 6.747], [8.405, 6.868, 11.704], [6.522, 4.073, 7.82], [7.016, 1.912, 6.208], [3.622, 9.763, 8.925], [6.17, 6.789, 7.867], [6.431, 10.428, 10.566], [5.922, 2.996, 6.729], [5.887, 7.631, 6.494], [6.785, 1.449, 10.167], [8.675, 8.676, 6.841], [7.776, 8.802, 14.764], [8.685, 10.321, 6.89], [9.762, 1.05, 12.383], [0.257, 4.085, 6.033], [2.465, 3.141, 6.657], [8.69, 0.421, 19.511], [2.119, 8.528, 7.176], [7.323, 1.287, 8.657], [10.026, 3.853, 7.486], [3.101, 0.407, 6.589], [5.366, 3.873, 5.469], [5.636, 6.383, 11.173], [0.922, 7.451, 7.238], [7.602, 4.167, 14.778], [6.008, 4.004, 14.487], [9.201, 5.213, 7.887], [4.198, 2.671, 10.97], [5.498, 5.357, 9.927], [3.167, 1.871, 7.337], [7.318, 8.254, 6.004], [9.762, 2.244, 23.402], [8.407, 9.248, 24.863], [3.156, 5.744, 24.872], [8.407, 5.743, 24.864], [9.775, 5.742, 23.395], [7.106, 3.991, 24.501], [9.775, 9.245, 23.394], [9.626, 5.669, 21.34], [4.351, 2.339, 21.278], [9.714, 9.338, 21.296], [1.86, 7.493, 24.502], [7.112, 7.494, 24.494], [5.646, 0.432, 20.096], [8.348, 0.508, 22.912], [5.957, 2.246, 24.93], [5.551, 2.394, 19.087], [8.931, 7.463, 20.665], [3.099, 3.986, 22.921], [7.29, 6.067, 20.528], [1.852, 0.496, 24.509], [1.601, 5.208, 20.275], [3.768, 1.1, 18.727], [7.039, 2.607, 20.495], [2.393, 8.884, 17.921], [7.412, 0.245, 20.915], [0.705, 2.244, 24.932], [5.628, 3.991, 23.117], [2.001, 2.054, 18.197], [3.042, 3.978, 20.801], [4.523, 5.744, 23.4], [0.379, 3.991, 23.119], [5.967, 5.749, 24.922], [9.019, 4.213, 18.82], [1.908, 2.157, 20.358], [3.111, 7.496, 22.918], [5.626, 0.498, 23.118], [4.51, 2.245, 23.409], [3.888, 3.828, 18.947], [3.583, 0.482, 20.732], [6.278, 4.31, 18.221], [5.968, 9.242, 24.924], [2.441, 6.29, 18.023], [5.638, 7.495, 23.106], [1.192, 3.732, 17.689], [7.105, 0.497, 24.501], [3.94, 4.695, 15.956], [4.522, 9.246, 23.402], [0.131, 0.652, 20.379], [3.148, 2.247, 24.89], [5.699, 7.272, 20.731], [8.349, 3.985, 22.913], [4.372, 5.646, 17.653], [0.715, 5.747, 24.926], [8.022, 3.65, 16.336], [3.156, 9.247, 24.874], [1.823, 9.982, 20.503], [0.379, 0.498, 23.118], [3.098, 0.507, 22.923], [0.577, 5.387, 18.486], [9.677, 2.335, 21.264], [1.854, 3.991, 24.508], [8.399, 2.246, 24.881], [10.486, 7.298, 19.373], [0.389, 7.494, 23.109], [1.698, 7.287, 12.588], [8.362, 7.496, 22.908], [8.456, 3.977, 20.796], [7.309, 7.367, 16.136], [4.329, 9.059, 21.272], [0.715, 9.241, 24.925], [4.334, 5.73, 21.279], [7.176, 8.724, 20.719], [1.191, 1.69, 14.861], [0.371, 1.011, 18.467], [5.965, 9.31, 12.872], [4.738, 7.282, 19.053], [2.53, 6.284, 11.474], [9.563, 6.574, 12.733], [7.227, 8.968, 17.433], [4.077, 3.954, 14.22], [4.498, 3.314, 12.4], [1.637, 1.005, 13.181], [0.394, 5.889, 14.293], [5.016, 9.714, 17.411], [0.229, 6.387, 16.707], [5.646, 7.92, 10.657], [5.425, 6.964, 16.485], [4.318, 6.131, 12.082], [2.809, 7.228, 10.12], [8.487, 0.407, 17.105], [1.202, 5.084, 10.852], [3.417, 2.438, 14.623], [6.385, 1.36, 17.679], [2.136, 1.205, 16.329], [1.604, 8.138, 15.274], [2.357, 7.654, 20.273], [5.638, 10.203, 15.352], [1.107, 8.1, 16.923]]}, "structure_after_r2SCAN": {"cell_angstrom": [10.5, 10.5, 30.0], "elements": "O Si O O O O Si O O O Si O O O Si O O Si O Si O Si O O O Si O Si Si O Si Si O O O O Si O O O O O Si O O O O O Si Si Si Si O O O O O O O O Si O O Si Si Si O O Si O Si O Hf O O O Hf Hf Hf O O O Hf Hf O O O Hf Hf O O Hf O O O O Hf O O Hf Hf Hf O O O O O O Hf O Hf O O O O O Hf O Hf Hf O Hf O Hf O O O O O O Hf O Hf O O O O O Hf Hf O O O O Mo O O O Mo O O Mo O O Pr Pr O O O O O Pr O O O O O Pr O Mo", "tags": "10101111011001011011101010001011110111000010000100101010010000010110110022222221112212211212111112211222112221112121212121212121221122121211121111111111111111111111111111", "positions_angstrom": [[7.957, 5.69, 17.454], [9.276, 6.598, 8.785], [1.275, -0.109, 10.49], [2.996, 5.014, 5.068], [5.386, 2.3, 9.975], [7.974, 8.416, 11.437], [7.712, 4.107, 17.551], [7.434, 0.438, 13.734], [1.563, 6.036, 6.799], [8.788, 6.213, 10.245], [0.606, 0.881, 11.628], [9.256, 2.443, 7.353], [2.486, 1.594, 8.793], [7.481, 1.846, 11.36], [8.118, 1.306, 7.242], [8.36, 2.864, 13.597], [0.688, 3.049, 14.586], [5.619, 5.34, 8.339], [3.476, 1.048, 11.064], [2.726, 0.325, 9.814], [7.986, 5.331, 14.735], [3.418, 9.474, 7.322], [2.994, 3.608, 10.282], [8.483, 7.932, 8.267], [10.324, 8.508, 16.73], [4.455, 5.193, 5.771], [5.246, 6.572, 5.409], [1.819, 4.564, 6.136], [6.56, 9.58, 14.124], [4.248, 5.209, 7.429], [6.432, 8.924, 11.275], [1.332, 3.565, 10.119], [2.605, 4.59, 13.37], [0.732, 2.371, 11.022], [0.328, 7.123, 8.732], [6.959, 6.06, 12.038], [8.212, 1.465, 12.746], [10.062, 0.653, 15.146], [0.644, 3.569, 8.64], [4.739, 2.2, 7.485], [10.146, 8.079, 6.358], [4.772, 8.794, 6.747], [8.378, 6.838, 11.696], [6.522, 4.073, 7.82], [7.016, 1.912, 6.208], [3.622, 9.763, 8.925], [6.17, 6.789, 7.867], [6.269, 10.254, 10.403], [5.922, 2.996, 6.729], [5.887, 7.631, 6.494], [6.638, 1.293, 10.1], [8.675, 8.676, 6.841], [7.616, 8.469, 14.699], [8.685, 10.321, 6.89], [9.595, 0.764, 12.196], [0.257, 4.085, 6.033], [2.465, 3.141, 6.657], [8.63, -0.218, 19.306], [2.119, 8.528, 7.176], [7.323, 1.287, 8.657], [10.026, 3.853, 7.486], [3.101, 0.407, 6.589], [5.366, 3.873, 5.469], [5.606, 6.246, 11.178], [0.922, 7.451, 7.238], [7.512, 3.784, 14.672], [5.909, 3.641, 14.465], [9.201, 5.213, 7.887], [4.113, 2.553, 10.912], [5.488, 5.231, 9.921], [3.167, 1.871, 7.337], [7.318, 8.254, 6.004], [9.667, 1.612, 23.176], [8.312, 8.616, 24.636], [3.062, 5.112, 24.646], [8.312, 5.111, 24.638], [9.68, 5.111, 23.169], [7.011, 3.359, 24.275], [9.68, 8.613, 23.167], [9.541, 5.046, 21.111], [4.277, 1.718, 21.056], [9.639, 8.698, 21.086], [1.765, 6.861, 24.276], [7.017, 6.862, 24.267], [5.556, -0.22, 19.832], [8.254, -0.124, 22.686], [5.862, 1.614, 24.704], [5.488, 1.804, 18.86], [8.843, 6.851, 20.436], [3.004, 3.354, 22.695], [7.183, 5.42, 20.368], [1.758, -0.136, 24.283], [1.534, 4.621, 20.067], [3.711, 0.532, 18.497], [6.964, 1.945, 20.298], [2.459, 8.324, 17.777], [7.321, -0.349, 20.677], [0.61, 1.612, 24.705], [5.533, 3.36, 22.891], [1.923, 1.475, 17.991], [2.946, 3.374, 20.572], [4.428, 5.112, 23.173], [0.284, 3.359, 22.893], [5.872, 5.117, 24.696], [8.918, 3.681, 18.644], [1.835, 1.53, 20.158], [3.016, 6.864, 22.692], [5.532, -0.134, 22.891], [4.416, 1.613, 23.182], [3.781, 3.25, 18.719], [3.503, -0.13, 20.502], [6.181, 3.784, 18.079], [5.873, 8.61, 24.697], [2.317, 5.788, 17.87], [5.543, 6.864, 22.879], [1.078, 3.148, 17.565], [7.011, -0.135, 24.274], [3.745, 4.315, 15.803], [4.427, 8.614, 23.175], [0.062, 0.029, 20.163], [3.054, 1.615, 24.664], [5.627, 6.663, 20.552], [8.255, 3.353, 22.687], [4.286, 5.117, 17.506], [0.621, 5.116, 24.7], [7.944, 3.232, 16.191], [3.061, 8.615, 24.647], [1.745, 9.364, 20.302], [0.284, -0.134, 22.892], [3.003, -0.124, 22.696], [0.433, 4.813, 18.301], [9.593, 1.716, 21.043], [1.759, 3.359, 24.282], [8.304, 1.614, 24.655], [10.426, 6.73, 19.19], [0.294, 6.863, 22.883], [1.71, 7.091, 12.51], [8.267, 6.864, 22.682], [8.34, 3.368, 20.594], [7.227, 6.883, 15.972], [4.249, 8.44, 21.064], [0.62, 8.609, 24.698], [4.242, 5.107, 21.066], [7.093, 8.11, 20.519], [1.077, 1.365, 14.698], [0.312, 0.389, 18.249], [5.819, 9.132, 12.756], [4.628, 6.713, 18.899], [2.534, 6.03, 11.457], [9.501, 6.594, 12.769], [7.2, 8.402, 17.345], [3.994, 3.638, 14.059], [4.601, 3.173, 12.297], [1.462, 0.683, 13.024], [0.389, 5.519, 14.09], [4.988, 9.159, 17.328], [0.19, 5.793, 16.52], [5.57, 7.749, 10.578], [5.36, 6.458, 16.359], [4.327, 5.957, 12.12], [2.841, 6.881, 10.04], [8.524, -0.256, 16.901], [1.026, 4.93, 10.97], [3.315, 2.11, 14.341], [6.416, 0.816, 17.523], [2.1, 0.813, 16.086], [1.823, 7.378, 15.168], [2.31, 7.034, 20.068], [5.469, 9.819, 15.268], [1.217, 7.45, 16.776]]}, "notes_on_the_results": {"known_limit": "Where our DFT code holds a lanthanide's 4f shell in the core, it uses pslibrary's PAW files with an added f projector. That projector was set by agreement with VASP, so a repeat in VASP isn't wholly independent. "}, "run_times": ["melt and quench of 2 cells with the learned potential PET-MAD, 64 runs (170 atoms): 4,188 to 8,327 s each on 4 vCPUs (AMD EPYC).", "r²SCAN relaxation in our DFT code, 128 runs (170 atoms): 178 to 1,289 s each on 16 vCPUs (AMD EPYC, Intel Xeon).", "HSE06 single point in our DFT code, 4 runs (170 atoms): 519 to 1,327 s each on 16 vCPUs (AMD EPYC, Intel Xeon)."]}